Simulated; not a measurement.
{"formula": "Cr0.75Mn0.25Au4", "space_group": "I4/m", "property": "random alloy", "of": {"alloy": "Cr1-xMnxAu4", "x": 0.25}, "method": {"name": "r²SCAN on a special quasirandom cell of 80 atoms, at 0 K and without the entropy of mixing", "program": "The DFT code, and icet 4.0 for the arrangement", "known_error": "We have no test on such alloys, and in our tests on eight alloys of two metals, the mixing energy missed the measured or fitted one by 17 meV per atom on average, and by 48 in Cu–Au."}, "notes": ["In our tests two codes' mixing energies differed by up to 1.3 meV per atom, which here would be 0.03 eV in the interaction parameter.", "In our tests on metals, r²SCAN made strong magnets' moments 14% too large on average, and gave moments to many that have no magnetic order, which can also shift a mixing energy.", "The cell holds only 4 Mn atoms, so it is a rough stand-in for a random alloy.", "The distances are means over each shared site's 12 nearest atoms.", "The formation energy is relative to antiferromagnetic bcc Cr, antiferromagnetic δ-Mn (lower in r²SCAN than its usual form) and fcc Au.", "Our list of phases has no other structure of this formula, so none was compared.", "r²SCAN puts the magnetic metals Cr, Fe and Co too low in energy beside many of their compounds, so one that has been made can seem unstable, most of all where that element is among its competing phases. In our tests, the formation energies of CoSb, Co₂P, Zr₂Co, HfCo₂, FeGe, FeSi and Cr₃Si lay about 0.1 to 0.2 eV per atom above measured ones, but those of Pt's alloys with Cr or Fe (CrPt₃, FePt, FePt₃ and Fe₃Pt) lay about as far below."], "structure": {"cell": {"a": 6.446, "c": 4.108}, "sites": [[{"Cr": 0.75, "Mn": 0.25}, "2a", 0, 0, 0], ["Au", "8h", 0.2032, 0.3973, 0]], "relaxed_in": "r²SCAN", "starting_structure": "one between the relaxed CrAu4 and MnAu4, both begun in the structure of CrAu4, which is a calculated one from the Materials Project"}, "values": {"mixing_energy_meV_per_atom": 4.5, "interaction_parameter_eV_per_shared_site": 0.12, "formation_energy_eV_per_atom": -0.106, "net_spin_moment_μB_per_atom": null, "mean_sizes_of_spin_moments_in_atomic_spheres_μB": {"Cr": 3.78, "Mn": 4.33}, "density_g_per_cm3": 16.35, "volume_Å3_per_atom": 17.07, "volume_above_vegards_law_percent": 0.1, "mean_nearest_neighbour_distances_Å": {"Cr–Au": 2.88, "Mn–Au": 2.88}}, "ground_state": {"method": "r²SCAN", "program": "dft", "energy_above_hull_meV_per_atom": 4}, "notes_on_the_results": {"notes": ["The mixing energy takes the end members on their usual meshes, and would be 3.8 meV per atom with them on the cell's own k-points. In our tests on small cells of metals, the k-points left errors of up to 4 meV per atom in the mixing energy.", "The cell's spins were started in the antiferromagnetic order that was found for CrAu4. Another cell, which was started in MnAu4's order, gave a mixing energy of 13.2 meV per atom, at x = 0.25. No other start was tried, so a lower state may exist, and a real alloy's spins may be disordered. The mixing energy is taken from each end member's own lowest state, which for MnAu4 is ferromagnetic.", "The cell's net moment of 0.01 μB per atom doesn't count as a value, since it depends on how this one arrangement shares the atoms between the two directions of spin.", "The structure is the supercell's average, in CrAu4's symmetry, and the atoms lie up to 0.01 Å from its sites. A learned potential took the relaxation's first steps, and DFT finished it."]}, "run_times": {"this_property": ["r²SCAN single point, 17 runs (spin-polarised): from 8 s (5 atoms, 96 k-points) to 88 s (20 atoms, 5×5×5 k-mesh, light settings) on 4 vCPUs, summing to 7.2 min.", "r²SCAN single point (10 atoms, 324 k-points, spin-polarised, light settings): 3 s on one H100 GPU.", "r²SCAN single point, 14 runs (spin-polarised): from 7 s (10 atoms, 324 k-points, light settings) to 18 min (80 atoms, 80 k-points) on 16 vCPUs (AMD EPYC), summing to 36 min.", "r²SCAN relaxation, 2 runs (spin-polarised): 27 s (5 atoms, 500 k-points, 5 steps) and 44 s (10 atoms, 216 k-points, 4 steps) on 4 vCPUs (Intel Xeon).", "r²SCAN relaxation (10 atoms, 504 k-points, spin-polarised, 4 steps): 4 s on one H100 GPU.", "r²SCAN relaxation, 5 runs (spin-polarised): from 10 s (5 atoms, 500 k-points, 4 steps) to 15 min (80 atoms, 45 k-points, 4 steps) on 16 vCPUs (AMD EPYC), summing to 24 min.", "r²SCAN single point with band energies, 2 runs (spin-polarised): 17 s (5 atoms, 1,280 k-points, bands at 366 k-points) and 19 s (10 atoms, 504 k-points, bands at 176 k-points) on 16 vCPUs (AMD EPYC).", "r²SCAN single point with density of states (10 atoms, 128 k-points, 1,024-point k-mesh for the density of states, spin-polarised): 16 s on 16 vCPUs (AMD EPYC).", "r²SCAN+SOC single point with density of states (10 atoms, 128 k-points, 1,024-point k-mesh for the density of states): 1.8 min on 16 vCPUs (AMD EPYC).", "The learned potential PET-OMat, first guess at the structure, which DFT may not use (5 atoms): 10 s on 4 vCPUs (AMD EPYC).", "The learned potential PET-OMat, relaxations of the shaken end members, with the choice of their supercell, 2 runs (80 atoms): 28 to 32 s each on 4 vCPUs (AMD EPYC).", "icet and the learned potential PET-OMat, search for a special quasirandom structure, and its relaxation to start DFT from, 2 runs (80 atoms): 25 to 26 s each on 4 vCPUs (AMD EPYC).", "Together these used 17 vCPU-hours and 7 s of an H100.", "Of these, the runs added for a random alloy's supercell (methods run: r²SCAN, a learned potential) used 17 vCPU-hours and 7 s of an H100.", "A calculation may also rest on runs that weren't added for it.", "Its runs, timed or not, include those on its pure end members."]}}